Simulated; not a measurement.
{"formula": "NaAgO", "space_group": "I4/mmm", "property": "band gap", "method": {"name": "HSE06, without phonons or spin–orbit coupling, but for the values that name the coupling", "program": "dft", "known_error": "In our tests on 80 compounds of Cu or Ag, HSE06 missed the measured gap by 0.35 eV on average, and was usually too narrow."}, "notes": ["Coordinates of k are in the reciprocal axes of the conventional cell."], "structure": {"cell": {"a": 9.426, "c": 4.6}, "sites": [["Na", "8i", 0.3405, 0, 0], ["Ag", "8h", 0.3421, 0.3421, 0], ["O", "8j", 0.1903, 0.5, 0]], "relaxed_in": "r²SCAN", "starting_structure": "a measured one from the Crystallography Open Database"}, "values": {"band_gap_eV": 2.4, "gap_type": "indirect", "valence_top_at": "zone-boundary point k = (1, 0, 0)", "conduction_bottom_at": "Γ", "least_direct_gap_eV": 2.62, "least_direct_gap_at": "Γ", "band_gap_with_spin_orbit_eV": 2.39}, "ground_state": {"method": "r²SCAN", "program": "dft", "energy_above_hull_meV_per_atom": 0, "band_gap_eV": 1.58, "magnetic_order": "none"}, "notes_on_the_results": {"notes": ["The gap with spin–orbit coupling is HSE06's, less the 0.01 eV that the coupling takes from the gap in r²SCAN on this structure."]}, "run_times": {"this_property": ["HSE06 single point with band energies (12 atoms, 45 k-points, bands at 4 k-points): 25 s on 16 vCPUs (AMD EPYC).", "r²SCAN+SOC single point with band energies (12 atoms, 45 k-points, with a search for the band edges over many further k-points): 18 s on 16 vCPUs (Intel Xeon).", "Together these used 11 vCPU-minutes.", "Of these, the runs added for a study of the band edges with spin–orbit coupling (methods run: r²SCAN+SOC) used 4.8 vCPU-minutes.", "A calculation may also rest on runs that weren't added for it."]}}